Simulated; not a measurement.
{"formula": "In2AsSe", "space_group": "R-3m", "property": "vacancy", "of": {"defect": "As vacancy", "charge": 0}, "method": {"name": "r²SCAN supercell, relaxed in a fixed cell", "program": "dft", "known_error": "In 25 pure metals the vacancy's energy was 0.3 eV from the measured one on average and up to 1.1 eV off; no alloy or metallic compound was checked, and of magnetic compounds only two oxides, whose O vacancies were 0.3 and 0.9 eV too high."}, "notes": ["It is in a supercell of 48 atoms that repeats every 10.8 Å.", "Its cell was run without spin, so no moment was looked for.", "In the compound the chemical potential of As is at most its element's, and wherever it is lower, the vacancy costs less by as much."], "values": {"formation_energy_with_its_atom_put_in_its_element_eV": 1.72, "the_same_with_no_atom_moved_eV": 1.98, "element_as": "black As (space group Cmce, not its usual form)", "change_of_net_moment_muB": null}, "structure": {"cell": {"a": 4.069, "c": 19.889}, "sites": [["In", "6c", 0, 0, 0.2556], ["As", "3a", 0, 0, 0], ["Se", "3b", 0, 0, 0.5]], "relaxed_in": "r²SCAN", "starting_structure": "a calculated one from the Alexandria database"}, "ground_state": {"method": "r²SCAN", "program": "dft", "energy_above_hull_meV_per_atom": 117, "magnetic_order": "none"}, "notes_on_the_results": {"notes": ["Relaxing moves the nearest atoms: 6 In by between 1.07 Å inwards and 0.23 Å outwards. The distances that shorten by 0.4 Å or more, to under 3.6 Å, are 2 In–In from 3.88 to 3.38 Å and 2 In–In from 4.07 to 3.42 Å.", "A learned potential (PET-OMat) gave DFT its first guess. It also pushed the atoms around this vacancy to look for other minima, and the lowest that it reached in that way led DFT to the form that counts. Such a search can miss a still lower one. Also relaxed: the same site from its first guess, 0.20 eV higher (its largest move is In's 0.11 Å). That comparison is only on the relaxation's coarser k-points."]}, "run_times": {"this_property": ["The learned potential PET-OMat, relaxations of a supercell with a vacancy (47 atoms, 1 defect position): 34 s on 16 vCPUs (AMD EPYC).", "r²SCAN relaxation in a fixed cell, 3 runs (16 k-points): from 30 s (47 atoms, 5 steps) to 85 s (47 atoms, 6 steps) on 16 vCPUs (AMD EPYC), summing to 2.7 min.", "r²SCAN single point, 2 runs (4 atoms): 7 s (192 k-points) and 29 s (1,536 k-points) on 4 vCPUs (AMD EPYC).", "r²SCAN single point, 2 runs (47 atoms): 18 s (16 k-points) and 3.4 min (128 k-points) on 16 vCPUs (AMD EPYC).", "Together these used 1.9 vCPU-hours.", "Its runs, timed or not, include those on the perfect crystal, but not any shared ones behind its element's energy."]}}